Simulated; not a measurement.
{"formula": "YTiO3", "space_group": "Cc", "property": "surface energy and band edges", "of": {"face": "(1 0 0)", "terminations": ["YO3, with Ti at 0.24 Å beneath it as cut", "YO2, with O at 0.24 Å beneath it as cut"]}, "method": {"name": "r²SCAN+U (U = 1.4 eV on Ti) on a slab", "program": "dft"}, "notes": ["The cut breaks 11.1 Y–O (2.23 to 2.34 Å) and 5.5 Ti–O (2.22 to 2.31 Å) bonds per nm², for the two new faces together.", "The slab's two sides differ, so its energy and stress are their means, and any pair of numbers is in the order of the terminations.", "With a U, the d or f electrons at a face may have several states, and no other was sought.", "The slab is bare and stoichiometric. A learned potential (PET-OMat) chose its cut.", "The remaining notes are on the crystal's structure and ground state.", "r²SCAN+U can choose the wrong magnetic order, or give one to a crystal that really has none.", "A U can give moments to a compound with one d electron that really has none, as it does the metal SrVO₃, and VO₂, whose ions really pair.", "With a U, an order of the d orbitals can distort a crystal far more than it really does."], "caution": "Some of these results are doubtful; see the notes after them.", "values": {"mean_surface_energy_J_per_m2": null, "ionisation_energy_eV": null, "electron_affinity_eV": null}, "structure": {"cell": {"a": 10.591, "b": 6.117, "c": 11.811, "beta": 90.35}, "sites": [["Y", "4a", 0, 0.0021, 0], ["Y", "4a", 0.1618, 0.4982, 0.4586], ["Y", "4a", 0.3275, 0.0033, 0.0019], ["Ti", "4a", 0.1846, 0.1871, 0.7336], ["Ti", "4a", 0.3304, 0.3902, 0.2338], ["Ti", "4a", 0.4692, 0.1922, 0.734], ["O", "4a", 0.0047, 0.0045, 0.7166], ["O", "4a", 0.0064, 0.345, 0.0734], ["O", "4a", 0.158, 0.492, 0.2585], ["O", "4a", 0.1631, 0.1481, 0.9036], ["O", "4a", 0.1641, 0.193, 0.5625], ["O", "4a", 0.3184, 0.3535, 0.0717], ["O", "4a", 0.3299, 0.0105, 0.2122], ["O", "4a", 0.3444, 0.3228, 0.3923], ["O", "4a", 0.4808, 0.1782, 0.8961]], "relaxed_in": "r²SCAN+U (U = 1.4 eV on Ti)", "starting_structure": "a calculated one from the Alexandria database", "slab": {"atoms": 90, "thickness_A": 15.9, "surface_cell": {"a": 6.12, "b": 11.81, "gamma": 90.0}}}, "ground_state": {"method": "r²SCAN+U", "program": "dft", "energy_above_hull_meV_per_atom": 43, "magnetic_order": "antiferromagnetic", "kind_of_order_is_decided_in_this_method": false}, "notes_on_the_results": {"notes": ["Those differ slightly, which adds to the error of any difference between the runs, and can by itself fail a check.", "As cut, the slab has an electric field inside, from a polar cut or from charge that passes between its sides, and it wasn't relaxed. Another termination of this face needn't have one. Such a field tilts a slab's levels, and makes its energy depend on its thickness. So its figures are unreliable, and none is given as a value.", "The remaining notes are on the crystal's structure and ground state.", "The crystal's relaxation began in space group P6_3cm with 30 atoms in the primitive cell, and didn't keep that symmetry.", "The crystal lies 43 meV per atom above another structure of this formula, a measured one (COD 2101923) in space group Pnma.", "The magnetic order is undecided, since the lowest states are too close to rank with confidence."], "on_the_method": {"known_error": "None applies, since it gives no value."}}, "run_times": {"this_property": ["The learned potential PET-OMat, first guess at the structure, which DFT may not use (30 atoms): 12 s on 4 vCPUs (Intel Xeon).", "The learned potential PET-OMat, screening and relaxations of candidate slabs, 7 runs: from 15 s (at most 96 atoms) to 7.9 min (at most 96 atoms, 11 faces) on 16 vCPUs (AMD EPYC), summing to 19 min.", "r²SCAN+U single point, 9 runs (spin-polarised): from 34 s (30 atoms, 99 k-points) to 46 min (90 atoms, 45 k-points, cell with vacuum) on 16 vCPUs, summing to 96 min.", "r²SCAN+U single point (180 atoms, 9 k-points, spin-polarised, cell with vacuum): 61 min on 32 vCPUs (Intel Xeon).", "r²SCAN+U single point (90 atoms, 15 k-points, spin-polarised, cell with vacuum): 1.9 h on 16 vCPUs (Intel Xeon).", "r²SCAN+U single point, with its SCF unconverged (60 atoms, 25 k-points, spin-polarised, cell with vacuum): 58 min on 16 vCPUs (Intel Xeon).", "r²SCAN+U single point, unfinished, 2 runs (spin-polarised, cell with vacuum): 2.8 h (180 atoms, 30 k-points) and 5.0 h (60 atoms, 25 k-points) on 32 vCPUs (Intel Xeon).", "r²SCAN+U relaxation in a fixed cell, 2 runs (spin-polarised): 4.0 min (30 atoms, 99 k-points, 7 steps) and 27 min (120 atoms, 6 k-points, cell with vacuum, 14 steps) on 16 vCPUs (Intel Xeon).", "r²SCAN+U single point with band energies, 2 runs (30 atoms, bands at 1 k-point, spin-polarised): 18 s (50 k-points) and 39 s (24 k-points) on 16 vCPUs.", "HSE06 single point with band energies (30 atoms, 24 k-points, bands at 4 k-points, spin-polarised): 4.0 min on 16 vCPUs (AMD EPYC).", "Together these used 367 vCPU-hours.", "These runs were for 6 cuts of its faces together."]}}